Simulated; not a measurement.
{"formula": "La4Ni3Bi8", "space_group": "P-4m2", "property": "electric field gradients and quadrupole couplings", "method": {"name": "r²SCAN+rVV10", "program": "our DFT code", "known_error": "In our tests on 74 crystals, 83 quadrupole couplings of various elements lay typically 10% from the measured ones, and within 25% four times in five, though small ones can be far off."}, "notes": ["The gradients are for atoms at rest. Vzz is the tensor's principal value of largest size. A coupling is the size of eQVzz/h, for the isotope's tabulated quadrupole moment Q (Stone, IAEA, INDC(NDS)-0833, 2021, and for Bi arXiv:2503.19488). A site's number counts its element's sites in the structure's order. The gradients are calculated with harder PAW data than usual, which can change the gradients at elements other than Bi by about a tenth.", "Spin–orbit coupling is left out, which can move the gradients at and beside Bi. In our tests it moved some heavy elements' by next to nothing, and Bi's in Bi₂Se₃ by over half."], "caution": "Some of these results are doubtful; see the notes after them.", "values": {"sites": {"La1": {"Vzz_1e21_V_per_m2": -3.11, "asymmetry": 0.18, "isotope": "139La", "quadrupole_coupling_size_MHz": 15.5, "highest_NQR_line_MHz": 3.31}, "La2": {"Vzz_1e21_V_per_m2": -1.15, "asymmetry": 0.32, "isotope": "139La", "quadrupole_coupling_size_MHz": 5.72, "highest_NQR_line_MHz": 1.21}, "Ni1": {"Vzz_1e21_V_per_m2": 0.78, "asymmetry": 0.0, "isotope": "61Ni", "quadrupole_coupling_size_MHz": 3.06, "highest_NQR_line_MHz": 1.53}, "Ni2": {"Vzz_1e21_V_per_m2": 0.85, "asymmetry": 0.0, "isotope": "61Ni", "quadrupole_coupling_size_MHz": 3.32, "highest_NQR_line_MHz": 1.66}, "Ni3": {"Vzz_1e21_V_per_m2": 0.78, "asymmetry": 0.0, "isotope": "61Ni", "quadrupole_coupling_size_MHz": 3.07, "highest_NQR_line_MHz": 1.54}, "Bi1": {"Vzz_1e21_V_per_m2": -85.8, "asymmetry": 0.02, "Vzz_axis": "along c", "isotope": "209Bi", "quadrupole_coupling_size_MHz": 876, "highest_NQR_line_MHz": 146}, "Bi2": {"Vzz_1e21_V_per_m2": -86.3, "asymmetry": 0.01, "Vzz_axis": "along c", "isotope": "209Bi", "quadrupole_coupling_size_MHz": 881, "highest_NQR_line_MHz": 147}, "Bi3": {"Vzz_1e21_V_per_m2": 23.8, "asymmetry": 0.15, "Vzz_axis": "along c", "isotope": "209Bi", "quadrupole_coupling_size_MHz": 243, "highest_NQR_line_MHz": 40.3}, "Bi4": {"Vzz_1e21_V_per_m2": 13.4, "asymmetry": 0.06, "Vzz_axis": "along c", "isotope": "209Bi", "quadrupole_coupling_size_MHz": 137, "highest_NQR_line_MHz": 22.8}}}, "structure": {"cell": {"a": 4.553, "c": 19.862}, "sites": [["La", "2g", 0, 0.5, 0.1166], ["La", "2g", 0, 0.5, 0.6138], ["Ni", "1a", 0, 0, 0], ["Ni", "1b", 0.5, 0.5, 0], ["Ni", "1c", 0.5, 0.5, 0.5], ["Bi", "2e", 0, 0, 0.2505], ["Bi", "2f", 0.5, 0.5, 0.2517], ["Bi", "2g", 0, 0.5, 0.437], ["Bi", "2g", 0, 0.5, 0.9336]], "relaxed_in": "r²SCAN+rVV10", "starting_structure": "a calculated one from the Alexandria database"}, "ground_state": {"method": "r²SCAN+rVV10", "program": "our DFT code", "energy_above_hull_meV_per_atom": 18, "magnetic_order": "none"}, "notes_on_the_results": {"notes": ["By Löwdin's projections, Bi1's p orbital along the axis of Vzz holds 1.37 electrons, and the two across it 0.98 each on average; Bi2's p orbital along the axis of Vzz holds 1.37 electrons, and the two across it 0.98 each on average; Bi3's p orbital along the axis of Vzz holds 1.16 electrons, and the two across it 1.23 each on average. These counts move charge from anions to cations, so they compare only between sites with like neighbours, and to about 0.03 electron. In our tests such counts followed large changes of a gradient, but not always those of about 10%.", "The gradient at Ni1, Ni2 and Ni3 is less sure than the known error says. In our repeats of gradients over 0.3 × 10²¹ V/m² that passed our other checks, our DFT code's and VASP's sizes differed by over a quarter at 17 of 48 sites of Ni and 12 of 44 of Ir, against 4% of all others.", "At La1, La2, Ni1, Ni2 and Ni3, a coarser mesh of k-points may change the gradient by up to a quarter, or by 0.04 × 10²¹ V/m² where it is small."]}, "run_times": {"this_property": ["Our DFT code, r²SCAN+rVV10 single point with electric field gradients, 2 runs (15 atoms, 800 eV cutoff): 2.0 min (256 k-points) and 2.9 min (484 k-points) on 16 vCPUs (AMD EPYC).", "Our DFT code, r²SCAN+rVV10 single point (15 atoms, 256 k-points): 42 s on 16 vCPUs (AMD EPYC).", "Together these used 89 vCPU-minutes."]}}